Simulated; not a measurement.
{"material": "amorphous SiO₂/largely crystalline HfO₂ with an oxide layer of 75% W and 25% Lu", "family": "dipole layers between amorphous silica and largely crystalline hafnia", "design": {"dopant": "Lu", "codopant": "W", "share": 75}, "added_cations_1e14_per_cm2": {"Lu": 1.81, "W": 5.44}, "method": "Learned potentials made this structure. NEP89 quenched the two films, and PET-MAD relaxed them, and then, with every mass set to 25 u, melted the middle of the stack at 5000 K, held it at 3200 K for 4.5 ps, cooled it to 1400 K in 9 ps and then to 100 K, and relaxed it. r²SCAN at 500 eV (PAW, Γ point, dipole correction) then relaxed it for up to 12 steps, towards 0.12 eV/Å. Atoms tagged 0 stayed where the potentials put them, and those tagged 2 moved as one body. The undoped stacks' and crystalline oxides' values were calculated beforehand in the DFT code, with the same PAW files. A threshold shift is the vacuum step of a blank, which is the same stack with a layer of HfO₂, less this stack's.", "check_against_measurements": "This method missed its check: for six elements, differences between mean shifts were 0.32 V off, where 0.25 was allowed and predicting no change gives 0.44. That supports a large change's direction, and not its size. The other quantities are unchecked. No measured shift was compared for Lu. No measured shift was compared for W.", "limits": "There is no silicon channel, gate metal or fixed charge, and the layer was put at the interface by hand. The potentials have no explicit long-range electrostatics. PET-MAD's energies favour large dipoles more than r²SCAN's do, so it probably exaggerates differences between layers. The slab's free faces can set its gap. The melt's height is fixed by an assumed volume for each oxide, which the added thickness mostly repeats.", "note": "This is one small glass. Its step scatters from glass to glass by 0.6 to 1.2 V, depending on the layer, so only the mean of many is a prediction. A state's shares are as the DFT code divides it among the atoms, and another division would give other shares.", "zero_of_the_shifts": "The blank only adds HfO₂ to HfO₂, which should shift nothing, yet its vacuum step lies 0.26 ± 0.05 V from that of the stack with no layer, for an unknown cause. So the zero of these shifts is unsure by about that much, and those from the blank were mostly more negative than the measured ones. This layer's mean shift is negative from the blank and positive from the stack with no layer, so the calculation doesn't show which way it moves a threshold.", "threshold_shift_of_all_cells_V": {"mean": -0.038, "standard_error": 0.074, "cells": 126, "mean_from_the_stack_with_no_layer": 0.243}, "r2SCAN": {"vacuum_step_hafnia_less_silica_eV": -0.902, "slab_gap_eV": 2.639, "highest_filled_state_shares": {"Si": 0.0, "O": 0.95, "Hf": 0.05, "Lu": 0.0, "W": 0.0}, "lowest_empty_state_shares": {"Si": 0.01, "O": 0.4, "Hf": 0.03, "Lu": 0.01, "W": 0.56}, "threshold_shift_V": -0.578, "largest_force_left_eV_per_angstrom": 0.112, "dopants": {"Lu": {"effective_coordination_number": 5.54, "oxygen_bond_angstrom": 2.193, "share_of_its_oxygens_on_Si": 0.36, "share_of_its_oxygens_on_Hf": 0.27}, "W": {"effective_coordination_number": 4.44, "oxygen_bond_angstrom": 1.821, "share_of_its_oxygens_on_Si": 0.15, "share_of_its_oxygens_on_Hf": 0.5}}, "Si_O_Si_bridges": 44, "oxygens_on_one_Si": 8, "O_O_bonds": 0}, "structure_from_the_learned_potentials": {"cell_angstrom": [10.5, 10.5, 30.0], "elements": "Si O Si O O O O O O Si O O Si O O O Si O O O Si O O O Si O O O O O Si O Si Si Si Si Si Si O O O O O Si Si O O O Si O O Si O Si Si O O Si O Si O O O O Si O O O O O Si O O Hf O O O O O O O O Hf Hf O Hf O O Hf O O O O O O O O O Hf Hf Hf Hf Hf Hf Hf O Hf O O O O O Hf Hf Hf Hf O O O Hf O O O Hf O O O Hf O O O O O Hf Hf O O O O Hf O Hf O O O Lu W W O O O O O O O O O O Lu W W O O O O O O O W O W O O", "tags": "00101001100001000111111100000101000011100011011011010110011001000110111021122122111211212121211222121211122111121121221122221122221212211212122111111111111111111111111111111", "positions_angstrom": [[4.132, 8.754, 5.745], [2.688, 8.373, 5.044], [8.324, 9.941, 12.809], [7.721, 10.191, 6.107], [7.934, 8.485, 12.24], [3.812, 10.216, 6.353], [1.936, 1.716, 5.864], [3.938, 2.942, 10.002], [3.674, 8.988, 12.18], [5.612, 3.394, 6.457], [0.353, 2.418, 7.954], [10.269, 0.332, 6.46], [8.254, 7.881, 8.281], [9.493, 2.99, 10.112], [8.756, 3.938, 7.716], [3.432, 5.638, 8.164], [9.342, 2.672, 8.547], [1.484, 2.232, 10.379], [1.441, 10.042, 14.911], [5.77, 4.706, 10.398], [3.479, 7.558, 11.453], [4.83, 6.745, 11.772], [6.454, 2.172, 10.242], [1.25, 6.278, 9.577], [0.407, 1.832, 6.415], [3.043, 1.366, 8.133], [9.001, 9.326, 8.264], [4.945, 4.82, 6.034], [0.233, 7.231, 5.365], [9.876, 9.756, 13.332], [9.237, 6.753, 5.804], [3.385, 7.769, 9.832], [8.638, 3.799, 6.089], [2.546, 6.866, 8.788], [3.883, 5.871, 6.609], [1.753, 7.31, 5.891], [10.278, 10.018, 14.883], [6.718, 1.47, 11.67], [3.298, 0.4, 10.442], [9.83, 2.774, 5.588], [2.514, 5.866, 5.713], [5.71, 3.415, 8.062], [0.736, 4.55, 11.452], [0.864, 6.117, 11.141], [7.04, 8.724, 5.887], [5.468, 4.684, 13.101], [9.718, 9.1, 16.073], [8.46, 1.379, 8.069], [5.467, 3.314, 9.643], [8.035, 0.504, 11.586], [4.424, 7.41, 6.633], [8.375, 7.194, 11.361], [5.634, 8.903, 5.083], [5.892, 5.544, 11.762], [0.275, 3.013, 11.158], [9.16, 6.843, 7.426], [8.917, 5.226, 5.376], [2.864, 1.772, 9.689], [8.007, 7.408, 9.792], [3.354, 1.25, 6.565], [6.888, 8.104, 7.409], [9.951, 6.848, 11.507], [7.098, 3.296, 5.792], [4.581, 2.198, 6.053], [8.854, 0.055, 7.219], [10.318, 2.4, 12.554], [5.416, 0.532, 12.032], [1.863, 7.658, 7.51], [7.43, 5.997, 11.918], [5.972, 10.061, 19.296], [3.882, 0.052, 11.878], [8.114, 7.74, 5.141], [9.209, 1.471, 24.902], [6.436, 1.663, 18.768], [8.087, 4.938, 21.255], [6.4, 1.469, 24.952], [9.21, 4.973, 24.9], [0.136, 8.561, 21.058], [1.47, 3.22, 23.141], [3.965, 8.47, 24.903], [5.342, 4.909, 20.896], [0.108, 4.758, 20.768], [1.684, 8.609, 19.504], [0.004, 10.218, 24.529], [7.476, 0.678, 17.268], [4.046, 3.191, 20.834], [3.96, 1.476, 24.898], [5.345, 1.658, 20.467], [7.837, 1.471, 23.429], [5.47, 8.515, 21.057], [4.001, 6.719, 22.944], [0.344, 10.027, 18.884], [9.216, 8.472, 24.903], [5.468, 3.655, 18.631], [2.842, 3.309, 19.147], [3.957, 4.974, 24.904], [6.399, 4.969, 24.954], [3.995, 3.227, 22.943], [6.94, 5.076, 19.569], [5.254, 6.72, 24.529], [9.411, 10.492, 17.541], [2.588, 4.971, 23.427], [9.334, 3.026, 20.892], [9.709, 6.679, 20.842], [4.298, 6.743, 20.838], [6.72, 3.22, 23.14], [0.007, 6.72, 24.525], [6.96, 2.588, 12.842], [7.97, 8.575, 21.309], [4.053, 10.121, 15.532], [8.128, 1.381, 21.333], [9.246, 3.219, 22.946], [1.684, 5.108, 19.459], [3.89, 3.225, 17.415], [7.837, 4.971, 23.429], [4.245, 10.322, 20.769], [9.249, 10.219, 22.945], [1.15, 4.971, 24.95], [4.866, 6.847, 16.782], [9.64, 10.343, 20.837], [1.15, 1.469, 24.956], [6.406, 8.472, 24.955], [6.723, 10.219, 23.137], [5.249, 3.221, 24.527], [3.118, 6.67, 19.222], [8.419, 9.802, 19.269], [6.725, 6.722, 23.142], [5.257, 10.219, 24.527], [1.473, 10.221, 23.141], [4.0, 10.217, 22.946], [7.841, 4.922, 17.623], [9.25, 6.722, 22.943], [0.11, 1.578, 20.719], [2.592, 8.472, 23.429], [2.586, 1.471, 23.43], [3.022, 1.473, 21.368], [2.8, 5.0, 21.241], [1.476, 6.722, 23.135], [3.167, 9.949, 19.244], [10.5, 3.219, 24.529], [6.205, 8.782, 15.146], [7.841, 8.471, 23.43], [1.156, 8.469, 24.952], [2.879, 8.406, 21.281], [7.432, 6.308, 15.321], [6.183, 0.418, 15.64], [9.227, 3.735, 17.374], [5.705, 3.384, 14.406], [5.017, 1.566, 17.295], [4.801, 1.852, 14.384], [9.678, 2.005, 17.788], [9.895, 0.987, 15.427], [2.628, 2.052, 15.951], [8.217, 6.865, 19.553], [2.116, 6.816, 11.943], [4.72, 4.158, 15.696], [2.54, 5.05, 17.266], [0.117, 4.478, 18.131], [8.945, 2.336, 14.085], [6.529, 7.45, 16.232], [2.991, 6.756, 16.749], [2.022, 8.106, 17.359], [7.263, 8.25, 17.666], [7.965, 3.108, 19.275], [2.963, 0.837, 13.015], [7.634, 0.227, 14.054], [5.847, 6.904, 19.356], [2.696, 6.811, 15.076], [6.934, 8.494, 19.75], [0.598, 6.813, 19.353], [2.856, 0.663, 14.859], [7.094, 2.863, 15.39], [9.527, 3.783, 15.628]]}, "structure_after_r2SCAN": {"cell_angstrom": [10.5, 10.5, 30.0], "elements": "Si O Si O O O O O O Si O O Si O O O Si O O O Si O O O Si O O O O O Si O Si Si Si Si Si Si O O O O O Si Si O O O Si O O Si O Si Si O O Si O Si O O O O Si O O O O O Si O O Hf O O O O O O O O Hf Hf O Hf O O Hf O O O O O O O O O Hf Hf Hf Hf Hf Hf Hf O Hf O O O O O Hf Hf Hf Hf O O O Hf O O O Hf O O O Hf O O O O O Hf Hf O O O O Hf O Hf O O O Lu W W O O O O O O O O O O Lu W W O O O O O O O W O W O O", "tags": "00101001100001000111111100000101000011100011011011010110011001000110111021122122111211212121211222121211122111121121221122221122221212211212122111111111111111111111111111111", "positions_angstrom": [[4.132, 8.754, 5.745], [2.688, 8.373, 5.044], [8.561, 9.811, 12.685], [7.721, 10.191, 6.107], [8.025, 8.377, 12.216], [3.812, 10.216, 6.353], [1.936, 1.716, 5.864], [4.057, 2.801, 10.063], [3.835, 8.872, 12.152], [5.612, 3.394, 6.457], [0.353, 2.418, 7.954], [10.269, 0.332, 6.46], [8.254, 7.881, 8.281], [9.546, 2.96, 10.112], [8.756, 3.938, 7.716], [3.432, 5.638, 8.164], [9.342, 2.672, 8.547], [1.558, 2.145, 10.349], [1.771, 9.696, 14.711], [5.857, 4.594, 10.407], [3.533, 7.444, 11.456], [4.813, 6.535, 11.807], [6.601, 2.081, 10.169], [1.258, 6.269, 9.567], [0.407, 1.832, 6.415], [3.043, 1.366, 8.133], [9.001, 9.326, 8.264], [4.945, 4.82, 6.034], [0.233, 7.231, 5.365], [10.127, 9.572, 13.142], [9.237, 6.753, 5.804], [3.431, 7.705, 9.844], [8.638, 3.799, 6.089], [2.546, 6.866, 8.788], [3.883, 5.871, 6.609], [1.753, 7.31, 5.891], [10.602, 9.701, 14.7], [6.907, 1.325, 11.568], [3.395, 0.277, 10.385], [9.83, 2.774, 5.588], [2.514, 5.866, 5.713], [5.71, 3.415, 8.062], [0.847, 4.469, 11.408], [0.905, 6.045, 11.129], [7.04, 8.724, 5.887], [5.599, 4.451, 13.107], [10.058, 8.722, 15.851], [8.46, 1.379, 8.069], [5.559, 3.216, 9.644], [8.225, 0.359, 11.458], [4.424, 7.41, 6.633], [8.404, 7.08, 11.333], [5.634, 8.903, 5.083], [5.933, 5.386, 11.8], [0.363, 2.941, 11.12], [9.16, 6.843, 7.426], [8.917, 5.226, 5.376], [2.946, 1.682, 9.704], [8.022, 7.359, 9.777], [3.354, 1.25, 6.565], [6.888, 8.104, 7.409], [9.968, 6.712, 11.479], [7.098, 3.296, 5.792], [4.581, 2.198, 6.053], [8.854, 0.055, 7.219], [10.461, 2.275, 12.498], [5.61, 0.363, 11.885], [1.863, 7.658, 7.51], [7.448, 5.918, 11.918], [6.328, 9.54, 19.213], [4.062, -0.077, 11.786], [8.114, 7.74, 5.141], [9.634, 0.95, 24.841], [6.83, 1.158, 18.697], [8.511, 4.412, 21.189], [6.825, 0.948, 24.891], [9.634, 4.452, 24.838], [0.528, 8.058, 20.979], [1.895, 2.699, 23.079], [4.39, 7.948, 24.842], [5.751, 4.4, 20.829], [0.536, 4.24, 20.758], [2.048, 8.105, 19.433], [0.429, 9.697, 24.467], [7.84, 0.217, 17.149], [4.464, 2.67, 20.787], [4.385, 0.955, 24.837], [5.749, 1.141, 20.394], [8.262, 0.95, 23.368], [5.88, 7.997, 21.003], [4.426, 6.198, 22.882], [0.695, 9.499, 18.77], [9.64, 7.951, 24.841], [5.884, 3.155, 18.561], [3.253, 2.81, 19.119], [4.382, 4.452, 24.842], [6.824, 4.448, 24.892], [4.42, 2.706, 22.882], [7.341, 4.586, 19.516], [5.679, 6.199, 24.468], [9.776, 10.003, 17.43], [3.013, 4.45, 23.366], [9.758, 2.509, 20.833], [10.116, 6.148, 20.792], [4.688, 6.233, 20.765], [7.145, 2.699, 23.078], [0.432, 6.199, 24.463], [7.153, 2.398, 12.774], [8.368, 8.12, 21.233], [4.396, 9.745, 15.292], [8.539, 0.871, 21.265], [9.671, 2.698, 22.884], [2.098, 4.599, 19.433], [4.271, 2.758, 17.389], [8.262, 4.45, 23.367], [4.622, 9.801, 20.69], [9.674, 9.698, 22.884], [1.575, 4.45, 24.889], [5.113, 6.625, 16.658], [10.013, 9.832, 20.755], [1.574, 0.948, 24.895], [6.831, 7.951, 24.893], [7.148, 9.698, 23.076], [5.674, 2.7, 24.465], [3.5, 6.18, 19.153], [8.772, 9.335, 19.174], [7.15, 6.2, 23.081], [5.682, 9.698, 24.466], [1.898, 9.7, 23.079], [4.424, 9.696, 22.885], [8.251, 4.442, 17.606], [9.674, 6.201, 22.881], [0.514, 1.048, 20.646], [3.017, 7.95, 23.368], [3.011, 0.95, 23.368], [3.435, 0.953, 21.302], [3.227, 4.501, 21.19], [1.901, 6.201, 23.074], [3.532, 9.435, 19.172], [10.925, 2.698, 24.468], [6.686, 8.454, 15.09], [8.266, 7.95, 23.369], [1.581, 7.948, 24.891], [3.289, 7.894, 21.213], [7.58, 5.802, 15.259], [6.482, 0.074, 15.55], [9.619, 3.242, 17.379], [5.983, 3.118, 14.368], [5.373, 1.08, 17.25], [5.087, 1.575, 14.348], [10.065, 1.49, 17.72], [10.258, 0.647, 15.305], [2.948, 1.635, 15.958], [8.606, 6.365, 19.531], [2.131, 6.774, 11.942], [5.03, 3.822, 15.726], [2.901, 4.552, 17.262], [0.505, 3.953, 18.165], [9.218, 2.056, 14.101], [6.836, 7.069, 16.158], [3.27, 6.257, 16.666], [2.286, 7.584, 17.286], [7.676, 7.708, 17.606], [8.378, 2.592, 19.206], [3.201, 0.736, 12.945], [7.924, 0.082, 13.957], [6.232, 6.402, 19.276], [2.897, 6.222, 15.009], [7.316, 7.999, 19.694], [0.987, 6.284, 19.312], [3.174, 0.347, 14.755], [7.389, 2.593, 15.332], [9.94, 3.39, 15.644]]}, "run_times": ["melt and quench of 2 cells with the learned potential PET-MAD, 64 runs (173 atoms): 2,756 to 6,761 s each on 4 vCPUs (AMD EPYC, Intel Xeon).", "r²SCAN relaxation, 127 runs (173 atoms): 136 to 1,190 s each on 16 vCPUs (AMD EPYC, Intel Xeon).", "HSE06 single point, 4 runs (173 atoms): 491 to 932 s each on 16 vCPUs (AMD EPYC, Intel Xeon)."]}